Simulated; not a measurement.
{"formula": "Li3PmHo2S6", "space_group": "C2/m", "property": "Bader charges", "method": {"name": "r²SCAN, with Bader's analysis of the density", "program": "our DFT code", "known_error": "In our tests on ten compounds of lanthanides with 4f in the core, our DFT code's charge on the lanthanide was 0.03 to 0.08 e higher than VASP's, and no other element's differed by more."}, "notes": ["A Bader charge is not an oxidation state: in a salt it's usually smaller, and in an alloy it also counts how the atoms share the space.", "Our own script averages the atoms' charges, and gives any maximum of the density on a bond between two like atoms of a non-metal or metalloid to those atoms.", "The remaining notes are on the crystal's structure and ground state.", "Pm and Ho are calculated as trivalent, with their 4f electrons held in the core, so those moments and levels are left out. Their PAW files are pslibrary's, regenerated with an added f projector that was set by agreement with VASP.", "The gap in r²SCAN is usually too narrow, but the 4f levels that are left out, above all Pr's and Tb's, can really lie inside a wide gap, and make the real one narrower still."], "structure": {"cell": {"a": 6.81, "b": 11.802, "c": 6.581, "beta": 110.09}, "sites": [["Li", "2a", 0, 0, 0], ["Li", "4g", 0, 0.3289, 0], ["Pm", "2d", 0, 0.5, 0.5], ["Ho", "4h", 0, 0.1664, 0.5], ["S", "4i", 0.2413, 0, 0.7513], ["S", "8j", 0.246, 0.1711, 0.2501]], "relaxed_in": "r²SCAN", "starting_structure": "a calculated one from the Alexandria database"}, "values": {"mean_charges_e": {"Li": 0.91, "Pm": 1.94, "Ho": 1.95, "S": -1.43}, "mean_basin_volumes_Å3": {"Li": 4.0, "Pm": 17.8, "Ho": 14.9, "S": 31.5}}, "ground_state": {"method": "r²SCAN", "program": "our DFT code", "energy_above_hull_meV_per_atom": 4, "magnetic_order_without_4f_moments": "none"}, "run_times": {"this_property": ["Our DFT code, r²SCAN single point with Bader charges (12 atoms, 180 k-points): 42 s on 4 vCPUs (Intel Xeon)."]}}